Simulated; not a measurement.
{"formula": "Fe10OF19", "space_group": "Amm2", "property": "electric field gradients and quadrupole couplings", "method": {"name": "r²SCAN+U (U = 2.5 eV on Fe)", "program": "dft", "known_error": "In our tests on 74 crystals, none a known magnet or with a U, 83 quadrupole couplings lay typically 10% from the measured ones, but small ones can be far off, and in four salts with nearly degenerate d orbitals Fe's Mössbauer splittings were mostly 1.6 to 3 times too large."}, "notes": ["The gradients are for atoms at rest. Vzz is the tensor's principal value of largest size. A coupling is the size of eQVzz/h, for the isotope's tabulated quadrupole moment Q (Stone, IAEA, INDC(NDS)-0833, 2021). A site's number counts its element's sites in the structure's order.", "The gradients are those of the magnetic state, whose order, uneven filling of the orbitals or slight distortion can give a site a gradient or an asymmetry that the structure's symmetry forbids. Where it makes a site's atoms differ, the largest is given. An NQR line leaves out the hyperfine field of that order, which would split it.", "The remaining notes are on the crystal's structure and ground state.", "In our tests on five chlorides and bromides, the gap in r²SCAN with a U was up to 1.5 eV too narrow. We have tested no fluoride, whose gap may be several eV too narrow.", "r²SCAN+U can choose the wrong magnetic order, or give one to a crystal that really has none."], "caution": "Some of these results are doubtful; see the notes after them.", "values": {"sites": {"Fe1": {"Vzz_1e21_V_per_m2": 15.8, "asymmetry": 0.23}, "Fe2": {"Vzz_1e21_V_per_m2": -7.33, "asymmetry": 0.67}, "Fe3": {"Vzz_1e21_V_per_m2": 16.1, "asymmetry": 0.2}, "Fe4": {"Vzz_1e21_V_per_m2": 16.7, "asymmetry": 0.21}, "Fe5": {"Vzz_1e21_V_per_m2": 16.6, "asymmetry": 0.22}, "Fe6": {"Vzz_1e21_V_per_m2": 17.2, "asymmetry": 0.23}, "O": {"Vzz_1e21_V_per_m2": -4.78, "asymmetry": 0.39, "Vzz_axis": "along b", "isotope": "17O", "quadrupole_coupling_size_MHz": 2.96, "highest_NQR_line_MHz": 0.863}, "F1": {"Vzz_1e21_V_per_m2": -7.5, "asymmetry": 0.28}, "F2": {"Vzz_1e21_V_per_m2": -6.13, "asymmetry": 0.6}, "F3": {"Vzz_1e21_V_per_m2": -6.15, "asymmetry": 0.6}, "F4": {"Vzz_1e21_V_per_m2": -6.0, "asymmetry": 0.56}, "F5": {"Vzz_1e21_V_per_m2": -6.01, "asymmetry": 0.56}, "F6": {"Vzz_1e21_V_per_m2": -6.09, "asymmetry": 0.66}, "F7": {"Vzz_1e21_V_per_m2": -6.43, "asymmetry": 1.0}, "F8": {"Vzz_1e21_V_per_m2": -6.13, "asymmetry": 0.61}, "F9": {"Vzz_1e21_V_per_m2": -6.01, "asymmetry": 0.61}, "F10": {"Vzz_1e21_V_per_m2": -6.0, "asymmetry": 0.61}}}, "structure": {"cell": {"a": 3.255, "b": 33.456, "c": 6.652}, "sites": [["Fe", "2a", 0, 0, 0], ["Fe", "2b", 0.5, 0, 0.4568], ["Fe", "4d", 0, 0.0994, 0.494], ["Fe", "4d", 0, 0.2, 0.9953], ["Fe", "4e", 0.5, 0.0999, 0.9928], ["Fe", "4e", 0.5, 0.1997, 0.4949], ["O", "2a", 0, 0, 0.2974], ["F", "2a", 0, 0, 0.6838], ["F", "4d", 0, 0.099, 0.1956], ["F", "4d", 0, 0.1013, 0.7918], ["F", "4d", 0, 0.2001, 0.2946], ["F", "4d", 0, 0.1995, 0.696], ["F", "4e", 0.5, 0.0406, 0.9813], ["F", "4e", 0.5, 0.0585, 0.5014], ["F", "4e", 0.5, 0.1397, 0.4908], ["F", "4e", 0.5, 0.1597, 0.998], ["F", "4e", 0.5, 0.2405, 0.9952]], "relaxed_in": "r²SCAN+U (U = 2.5 eV on Fe)", "starting_structure": "a calculated one from the Materials Project"}, "ground_state": {"method": "r²SCAN+U", "program": "dft", "energy_above_hull_meV_per_atom": 11, "magnetic_order": "ferrimagnetic"}, "notes_on_the_results": {"notes": ["By Löwdin's projections, O's p orbital along the axis of Vzz holds 1.81 electrons, and the two across it 1.70 each on average. These counts move charge from anions to cations, so they compare only between sites with like neighbours, and to about 0.03 electron. In our tests an imbalance of under 0.2 electron followed the gradient poorly.", "Where the asymmetry is near 1, Vzz's sign and axis say little.", "The remaining notes are on the crystal's structure and ground state.", "The electrons with a U may settle in several states, and this is the lowest that a search found in this cell."]}, "run_times": {"this_property": ["r²SCAN+U single point with electric field gradients (30 atoms, 120 k-points, spin-polarised): 5.0 min on 16 vCPUs (Intel Xeon).", "r²SCAN+U single point (30 atoms, 120 k-points, spin-polarised): 2.0 min on 16 vCPUs (AMD EPYC).", "Together these used 1.9 vCPU-hours."]}}